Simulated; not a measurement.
{"title": "Next cycle's ligand exchange, on α-cristobalite SiO₂(101) with 4.9 single silanols per nm²: first AlMe₃ monomer binds at O–H and loses Me as CH₄; then H₂O replaces the grafted group's Me with OH, releasing CH₄ (twice); and in this step Ti(OMe)₄ monomer binds at the grafted group's O–H and loses OMe as MeOH", "sort": "next cycle's ligand exchange", "process": "Steps of this sort occur in a precursor's half-cycle of atomic layer deposition. These molecules and this surface are one of many combinations that were calculated for comparison, and need not be a working process.", "equation": "Al–O–H* + Ti(OMe)₄ → Al–O–Ti(OMe)₃* + MeOH", "notation": "A star marks what is bound to the surface. The atoms before a grafted atom count the surface's hydrogens that its ligands have taken, and it may be bonded to more. Me is methyl and OMe is methoxo. Ti(OMe)₄ arrives as a monomer. Such compounds can form dimers or chains, and the energies leave out what it takes to part those.", "surface": "α-cristobalite SiO₂(101) with 4.9 single silanols per nm², carrying the product of O–H* + AlMe₃ → O–AlMe₂* + CH₄, and then of O–AlMe₂* + H₂O → O–AlMe(OH)* + CH₄, and then of O–AlMe(OH)* + H₂O → O–Al(OH)₂* + CH₄. As first prepared, its Al atom was bonded to one O and one OH of the face's own", "molecules": ["AlMe₃, trimethylaluminium (TMA)", "H₂O, water", "Ti(OMe)₄, tetramethoxotitanium", "MeOH, methanol"], "series": [{"series": "on α-cristobalite SiO₂(101) with 4.9 single silanols per nm²: first AlMe₃ monomer binds at O–H and loses Me as CH₄; then H₂O replaces the grafted group's Me with OH, releasing CH₄ (twice); and in this step TiL₄ binds at the grafted group's O–H and loses L as HL", "what_changes": "the ligand L", "here": "OMe (monomer)"}, {"series": "on α-cristobalite SiO₂(101) with 4.9 single silanols per nm², at a grafted M–OH: Ti(OMe)₄ monomer binds at O–H and loses OMe as MeOH", "what_changes": "the hydroxide or amide that is grafted beneath", "here": "Al(OH)₂"}], "method": {"slab": "The slab was cut from the bulk crystal, with two sheets of tetrahedra. Its lowest layers are held at the bulk's places, and their cut bonds are capped with H. Its top was annealed with the learned potential PET-MAD-S 1.6, and r²SCAN+rVV10 then chose among several forms. The cell has r²SCAN+rVV10's own lattice constants. For this record DFT relaxed all but the 40 held atoms of the slab's 116 (AlSi₃₂H₁₇O₆₆), in a periodic cell of 12.86 by 12.86 Å at 99° (1.63 nm²) that is 27.5 Å high. Any DFT that went into making the slab beforehand, as for its lattice constants, was done in our DFT code, another plane-wave PAW code.", "dft": "Plane-wave PAW DFT in VASP 6.6.1, with a cutoff of 500 eV, the Γ point alone, Gaussian smearing of 0.01 eV and a dipole correction. Each gas is one molecule in a box, at the same cutoff. The PAW datasets are VASP's Al, C_GW_new, H_GW, O_GW_new, Si and Ti_sv_GW, whose projectors are applied in real space on slabs. Structures were converged on r²SCAN+rVV10's own forces, to 0.03 eV/Å unless a doubt says otherwise, by our optimiser, in which a learned potential only chooses the next point. Each energy is then a single point from a fresh start, with its total moment held at a whole number. Where a closed shell on a slab had orbitals that polarise easily, or a narrow gap, a start with opposed moments was tried too, and a triplet if that won, if the gap was narrow or, in r²SCAN+rVV10, if one atom had filled and empty levels close together. A molecule with a small gap was tried at other total moments. Other methods began from r²SCAN+rVV10's moments, and on a slab kept an open shell's total. The lowest state is given, and that search can miss a lower one. The values in HSE06-D3(BJ), rev-vdW-DF2 and RPBE are such single points on r²SCAN+rVV10's structures, and not those methods' own minima or saddles. RPBE has no dispersion term, so can put a state that dispersion binds, as it does a large adsorbed molecule, far too high. Short launches in RPBE start each run, seed its spins, and print the charges of r²SCAN+rVV10's orbitals, which they then hold still. Their energies and forces, of which VASP can warn, aren't used.", "search": "Paths were searched with the potential PET-MAD (PET-MAD-S 1.6, learned from r²SCAN without spin), with D3(BJ) added. From 6 choices of reacting atoms it relaxed 313 poses with the bonds half made, tried to climb from 36 of them to saddles, and drove the bonds from 20 other starts, and found 34 paths, repeats included. The choices were of these sorts: at an OH bonded to one Al, with that group's own hydrogen; at an OH bonded to one Al, with the proton of a neighbour, an OH bonded to one Al. A second learned potential made 191 further searches for saddles and relaxed 200 poses of the adsorbed gas. The path that is given began as the second potential's proposal. 6 of the lowest paths were then tried in DFT. The record gives one that runs downhill from the gas if there is one, and otherwise the lowest, preferring those without side reactions. Each saddle has a negative curvature in DFT, and was followed down on both sides. A lower path, or another reaction altogether, may exist. Any barrier between the gas and the path's start wasn't searched for in DFT.", "clusters": "A value “on a cluster” is the slab's in HSE06-D3(BJ), plus the named method's less HSE06-D3(BJ)'s on C4H27AlO10Si3Ti, which is cut from each structure around the reacting atoms, with H on its 10 cut bonds. A gas is its own cluster. Those runs are PySCF's, all-electron and scalar-relativistic (X2C), with density fitting and no counterpoise correction. The functionals are in x2c-TZVPPall with added diffuse functions, and the VV10 and rVV10 terms are evaluated on densities that were converged without them. Whatever the cluster leaves out, such as most of a molecule's binding by dispersion, stays the hybrid's. As a test of the cut, the change from r²SCAN+rVV10 to HSE06-D3(BJ) in the barrier differs by 0.04 eV between cluster and slab, or 6% of that value. In six other cases, ωB97M-V's values on a cluster lay a mean 0.07 eV (6%) from its values on the whole slab in our DFT code, mostly binding more, and 0.19 eV (25%) for one adsorption.", "zero_point_terms": "They are harmonic, from the vibrations of 18 atoms at and around the reacting bonds, with all the others held. Each is for r²SCAN+rVV10's own states, and needn't suit a method whose value is between others. None is given for a value whose free molecule isn't wholly among those atoms. DFT's are from central differences of 0.03 Å, which soften the turning of an X–H, so that a free H₂'s or HF's reads up to about 200i cm⁻¹. "}, "known_errors": ["This sort of step missed our check against measurements. Against 4 measured apparent activation energies, of silanes with silica's OH and of water with Al–CH₃, with zero-point terms added, r²SCAN+rVV10 was off by 0.27 eV on average (31% of their mean size), and too low in 2. On the same structures the error was 0.26 eV (30%) in HSE06-D3(BJ), 0.28 eV (33%) in rev-vdW-DF2, 0.48 eV (56%) in RPBE. Of 5 differences over 0.3 eV between those cases, r²SCAN+rVV10 had the right sign in 3, and was off by 0.45 eV (55%) on average. One reference was measured in supercritical CO₂, and one is our slope through two measured rates. No barrier of a metal precursor, or on a nitride, was checked. As a rough test of energies, one molecule's ligand exchanges in r²SCAN+rVV10 released this share of a whole cycle's measured heat, which includes the film's condensation: 72% for Al₂O₃. These checks, and any counts of repeated searches, are from calculations in our DFT code, another code. On our DFT code's structures for 81 cases, VASP's barriers and energies differed from that code's by a mean 0.016 eV in r²SCAN+rVV10 (1.4% of their mean size), by 0.009 eV or less in HSE06-D3(BJ) and RPBE (under 1%), and by 0.031 eV in rev-vdW-DF2 (3%). In the 38 quickest of 64 cases that were repeated whole, r²SCAN+rVV10's values differed by a median 0.013 eV (1%). But three of those searches ended with another path or site, and had values up to fourfold, or 1.5 eV, apart.", "In 97 random steps of this kind, searched with one potential, a second search with twice the tries found a path more than 0.1 eV lower, or one with no barrier, in 16, where barriers averaged 0.9 eV. Three slower ones hadn't ended, and neither search can find a mechanism that wasn't among its routes.", "In our DFT code, a finer k-mesh moved barriers and reaction energies by under 0.01 eV on average (under 1%), and by 0.17 eV at most.", "Energies are electronic ones, extrapolated to no smearing, with no zero-point, thermal or entropy terms and no spin–orbit coupling. They hold for this slab and coverage, and the slab's size wasn't varied for this case."], "doubts": ["Some of these results are doubtful; see the notes after them."], "reacting_bonds": {"site_and_mechanism": "at an OH bonded to one Al, with the proton of a neighbour, an OH bonded to one Al", "bonds_to_form": ["H116–O119", "Ti117–O111"], "bonds_to_break": ["O114–H116"], "pairs_that_the_search_drew_together": ["H113–O114"], "bonds_free_to_break_or_stay": ["Ti117–O119", "O111–H113"]}, "outcome": "One saddle was found on the path. The path's largest rise is from the adsorbed complex to the products apart.", "values": [{"quantity": "barrier", "definition": "The energy of the saddle less that of the adsorbed complex. The path itself starts 0.55 eV above the latter, and no barrier between those two was calculated.", "eV": {"r²SCAN+rVV10": 0.63, "HSE06-D3(BJ)": 0.6, "rev-vdW-DF2": 0.51, "RPBE": 0.02, "ωB97M-V on a cluster": 0.67}, "agreement": "The slab's 3 methods with dispersion span 0.12 eV, or 19% of r²SCAN+rVV10's value.", "zero_point_term_to_add_eV": {"r²SCAN+rVV10": -0.04}}, {"quantity": "saddle's energy from the gas"}, {"quantity": "reverse barrier", "definition": "The energy of the saddle less that of the path's end.", "eV": {"r²SCAN+rVV10": 0.17, "HSE06-D3(BJ)": 0.09, "rev-vdW-DF2": 0.1, "RPBE": 0.04, "ωB97M-V on a cluster": 0.13}, "agreement": "The slab's 3 methods with dispersion span 0.08 eV, or 47% of r²SCAN+rVV10's value.", "zero_point_term_to_add_eV": {"r²SCAN+rVV10": -0.02}}, {"quantity": "largest rise", "definition": "Each method's own largest rise from one state to a later one, between the reactants and the products, among the states that it calculated. In r²SCAN+rVV10 it's from the adsorbed complex to the products apart.", "eV": {"r²SCAN+rVV10": 1.31, "HSE06-D3(BJ)": 1.25, "rev-vdW-DF2": 1.18, "RPBE": 0.58, "ωB97M-V on a cluster": 1.21}, "agreement": "The slab's 3 methods with dispersion span 0.13 eV, or 10% of r²SCAN+rVV10's value.", "zero_point_term_to_add_eV": {"r²SCAN+rVV10": -0.09}}, {"quantity": "adsorption energy"}, {"quantity": "reaction energy"}, {"quantity": "reaction energy to the lowest product found"}, {"quantity": "reaction energy before anything leaves"}, {"quantity": "desorption energy of what leaves", "definition": "The energy of the products apart less that of the path's end. It includes the surface's relaxation afterwards, and no barrier to it was searched for.", "eV": {"r²SCAN+rVV10": 0.85, "HSE06-D3(BJ)": 0.74, "rev-vdW-DF2": 0.78, "RPBE": 0.58, "ωB97M-V on a cluster": 0.67}, "agreement": "The slab's 3 methods with dispersion agree on the sign, and span 0.11 eV, or 13% of r²SCAN+rVV10's value. RPBE, without dispersion, has the same sign as r²SCAN+rVV10.", "zero_point_term_to_add_eV": {"r²SCAN+rVV10": -0.08}}], "rate_constants": {"about": "log₁₀ of rates in s⁻¹ over one saddle at one site, by harmonic transition-state theory. Each takes its method's energies, and r²SCAN+rVV10's quantum vibrations of the atoms that the zero-point terms cover, with those under 50 cm⁻¹ raised to that. The spread is that of the methods with dispersion. It isn't the whole error, since tunnelling, other paths, anharmonic motion and the other atoms' entropy are left out. None is given where a barrier is too low for the theory, or from a molecule that the method binds by under 3kT. They haven't been checked against measurements, and aren't rates of growth or etching.", "tables": [{"of": "From the adsorbed complex over the saddle. The molecule can desorb instead, so this doesn't rank gases by how readily they react. The products lie above this saddle, so the whole step can be far slower.", "rates": [{"celsius": 100, "log10_per_second": {"r²SCAN+rVV10": 4.6, "HSE06-D3(BJ)": 5.1, "rev-vdW-DF2": 6.3, "RPBE": null, "ωB97M-V on a cluster": 4.1}, "spread_in_decades": 2.2}, {"celsius": 200, "log10_per_second": {"r²SCAN+rVV10": 6.3, "HSE06-D3(BJ)": 6.7, "rev-vdW-DF2": 7.6, "RPBE": null, "ωB97M-V on a cluster": 5.9}, "spread_in_decades": 1.7}, {"celsius": 300, "log10_per_second": {"r²SCAN+rVV10": 7.5, "HSE06-D3(BJ)": 7.8, "rev-vdW-DF2": 8.5, "RPBE": null, "ωB97M-V on a cluster": 7.1}, "spread_in_decades": 1.4}, {"celsius": 400, "log10_per_second": {"r²SCAN+rVV10": 8.2, "HSE06-D3(BJ)": 8.5, "rev-vdW-DF2": 9.1, "RPBE": null, "ωB97M-V on a cluster": 7.9}, "spread_in_decades": 1.2}]}, {"of": "Backwards from the path's end over the saddle. The molecule can desorb instead, so this doesn't rank gases by how readily they react.", "rates": [{"celsius": 100, "log10_per_second": {"r²SCAN+rVV10": 10.9, "HSE06-D3(BJ)": null, "rev-vdW-DF2": 11.9, "RPBE": null, "ωB97M-V on a cluster": 11.5}}, {"celsius": 200, "log10_per_second": {"r²SCAN+rVV10": 11.4, "HSE06-D3(BJ)": null, "rev-vdW-DF2": null, "RPBE": null, "ωB97M-V on a cluster": 11.9}}, {"celsius": 300, "log10_per_second": {"r²SCAN+rVV10": 11.7, "HSE06-D3(BJ)": null, "rev-vdW-DF2": null, "RPBE": null, "ωB97M-V on a cluster": 12.1}}, {"celsius": 400, "log10_per_second": {"r²SCAN+rVV10": 12.0, "HSE06-D3(BJ)": null, "rev-vdW-DF2": null, "RPBE": null, "ωB97M-V on a cluster": null}}]}]}, "notes": ["Where two minima follow each other on the path, the saddle between them wasn't located. They can differ in conformation or in bonding.", "In the search for the lowest product the protons around the graft could move. So its bridging O usually keeps an H, with a neighbouring group having lost one instead, and the graft can gain a further bond to the surface. The equation shows neither.", "HSE06-D3(BJ)'s exact exchange is on VASP's coarser grid (PRECFOCK = Fast). "], "states": {"about": "All of these are r²SCAN+rVV10's, unless a key names another method. An atom's number is its place in the cell, and a bonded neighbour is any atom within about 1.3 times the sum of the covalent radii, which at a saddle can be a mere contact. Energies count from the surface before the step, with any arriving gas far away. An imaginary wavenumber is from DFT's curvature along a direction that the optimiser's model gave, so its size is roughly a lower limit. Stiff vibrations are the harmonic ones above 1300 cm⁻¹, of the atoms around the reacting bonds alone. A slab's gap and edges are those of the whole thin slab at its k-points, surface states and underside included, so they aren't the material's own. Where a molecule has no bound empty level, its LUMO is a state of its box. The dipole is the whole cell's, and is positive where its positive end is on top. Bader's charges are from VASP's smooth valence density, in basins that critic2 found, and in tests lay up to 0.23 e from those of our DFT code (about 6% of Si's, and 10% of H's). ", "in_order": [{"state": "the surface before the step", "is": "a minimum", "lengths_Å": {"O114–H116": 0.97, "H113–O114": 3.6, "O111–H113": 0.96}, "stiff_vibrations_per_cm": [1659, 3185, 3682, 3781, 3870], "bonded_neighbours_Å": {"O111": "H113 0.96, Al110 1.72", "H113": "O111 0.96", "O114": "H116 0.97, H115 1.00, Al110 1.90", "H116": "O114 0.97"}, "bader_charges_e": {"O111": -1.45, "H113": 0.64, "O114": -1.39, "H116": 0.71}, "gap_eV": {"r²SCAN+rVV10": 6.21, "HSE06-D3(BJ)": 7.17}, "band_edges_from_the_vacuum_eV": {"r²SCAN+rVV10": {"highest_filled": -7.57, "lowest_empty": -1.36}, "HSE06-D3(BJ)": {"highest_filled": -8.49, "lowest_empty": -1.32}}, "dipole_e_Å": 0.28}, {"state": "the arriving gas", "is": "a molecule of TiC₄H₁₂O₄", "lengths_Å": {"Ti117–O119": 1.8}, "stiff_vibrations_per_cm": [1464, 1478, 1483, 2979, 3046, 3051], "bonded_neighbours_Å": {"Ti117": "O129 1.80, O134 1.80, O119 1.80, O124 1.80", "O119": "C118 1.40, Ti117 1.80"}, "bader_charges_e": {"Ti117": 2.24, "O119": -1.16}, "homo_lumo_gap_eV": {"r²SCAN+rVV10": 4.83, "HSE06-D3(BJ)": 6.11}}, {"state": "the adsorbed complex", "is": "a minimum off the path, the lowest that was found with the gas whole, which may lie at another site", "energy_eV": -1.69, "lengths_Å": {"Ti117–O119": 2.07, "O119–Al110": 1.79, "Ti117–O114": 2.05}, "bonded_neighbours_Å": {"Al110": "O98 1.71, O111 1.73, O114 1.79, O119 1.79", "O114": "H116 0.97, Al110 1.79, Ti117 2.05", "Ti117": "O129 1.79, O134 1.79, O124 1.88, O114 2.05, O119 2.07", "O119": "C118 1.42, Al110 1.79, Ti117 2.07"}, "bader_charges_e": {"Al110": 2.48, "O114": -1.42, "Ti117": 2.26, "O119": -1.34, "sum over the atoms from the gas": -0.03}, "gap_eV": {"r²SCAN+rVV10": 4.31, "HSE06-D3(BJ)": 5.65}, "dipole_e_Å": 0.41, "other_bonds_since_the_reactants": "O97–H115, O103–H112, Al110–O119 and O114–Ti117 formed, and O97–H112, O103–Al110 and O114–H115 parted"}, {"state": "the path's start", "is": "a minimum", "energy_eV": -1.15, "lengths_Å": {"H116–O119": 1.41, "Ti117–O111": 4.24, "O114–H116": 1.06, "H113–O114": 3.45, "Ti117–O119": 1.89, "O111–H113": 0.96}}, {"state": "intermediate 1", "is": "a minimum", "energy_eV": -1.15, "lengths_Å": {"H116–O119": 1.41, "Ti117–O111": 4.36, "O114–H116": 1.06, "H113–O114": 3.44, "Ti117–O119": 1.89, "O111–H113": 0.96}}, {"state": "the saddle", "is": "a saddle", "energy_eV": -1.06, "lengths_Å": {"H116–O119": 1.42, "Ti117–O111": 3.07, "O114–H116": 1.05, "H113–O114": 3.19, "Ti117–O119": 1.91, "O111–H113": 0.96}, "angles_deg": {"O114–H116–O119": 167, "Ti117–O119–H116": 125, "O119–Ti117–O111": 81, "H113–O111–Ti117": 104}, "bonded_neighbours_Å": {"O111": "H113 0.96, Al110 1.73", "H113": "O111 0.96", "O114": "H115 0.98, H116 1.05, Al110 1.81", "H116": "O114 1.05", "Ti117": "O124 1.76, O134 1.79, O129 1.80, O119 1.91", "O119": "C118 1.43, Ti117 1.91"}, "bader_charges_e": {"O111": -1.45, "H113": 0.63, "O114": -1.44, "H116": 0.7, "Ti117": 2.24, "O119": -1.18}, "gap_eV": {"r²SCAN+rVV10": 4.69, "HSE06-D3(BJ)": 5.98}, "dipole_e_Å": 0.21}, {"state": "the path's end", "is": "a minimum", "energy_eV": -1.24, "lengths_Å": {"H116–O119": 1.08, "Ti117–O111": 2.19, "O114–H116": 1.35, "H113–O114": 3.27, "Ti117–O119": 2.04, "O111–H113": 0.96}, "bonded_neighbours_Å": {"O111": "H113 0.96, Al110 1.78, Ti117 2.19", "H113": "O111 0.96", "O114": "H115 0.97, Al110 1.75", "H116": "O119 1.08", "Ti117": "O124 1.76, O134 1.81, O129 1.81, O119 2.04, O111 2.19", "O119": "H116 1.08, C118 1.43, Ti117 2.04"}, "bader_charges_e": {"O111": -1.43, "H113": 0.66, "O114": -1.46, "H116": 0.68, "Ti117": 2.27, "O119": -1.23}, "gap_eV": {"r²SCAN+rVV10": 4.38, "HSE06-D3(BJ)": 5.65}, "dipole_e_Å": 0.39}, {"state": "the surface after the step", "is": "a minimum", "lengths_Å": {"Ti117–O111": 2.02, "H113–O114": 3.53, "O111–H113": 0.97}, "stiff_vibrations_per_cm": [3765, 3770, 3882], "bonded_neighbours_Å": {"O111": "H113 0.97, Al110 1.84, Ti117 2.02", "H113": "O111 0.97", "O114": "H115 0.96, Al110 1.71", "Ti117": "O129 1.76, O134 1.79, O124 1.84, O111 2.02, O104 2.28"}, "bader_charges_e": {"O111": -1.4, "H113": 0.68, "O114": -1.47, "Ti117": 2.25}, "gap_eV": {"r²SCAN+rVV10": 4.05, "HSE06-D3(BJ)": 5.49}, "band_edges_from_the_vacuum_eV": {"r²SCAN+rVV10": {"highest_filled": -6.93, "lowest_empty": -2.88}, "HSE06-D3(BJ)": {"highest_filled": -7.88, "lowest_empty": -2.39}}, "dipole_e_Å": 0.25, "other_bonds_since_the_reactants": "O104–Ti117 formed"}, {"state": "the leaving gas", "is": "a molecule of CH₄O", "lengths_Å": {"H116–O119": 0.96}, "stiff_vibrations_per_cm": [1367, 1467, 1488, 1501, 2983, 3037, 3109, 3797], "bonded_neighbours_Å": {"H116": "O119 0.96", "O119": "H116 0.96, C118 1.42"}, "bader_charges_e": {"H116": 0.61, "O119": -1.17}, "homo_lumo_gap_eV": {"r²SCAN+rVV10": 6.38, "HSE06-D3(BJ)": 7.05}}]}, "structures": {"about": "Positions in Å of the reacting groups and the atoms that hold them, with the vacuum along +z. The slab is periodic in its plane, so two bonded atoms may be printed a cell apart. The minima and saddles are r²SCAN+rVV10's.", "the path's start": "Al110 3.00 11.57 14.82; O111 2.47 12.96 15.72; H113 3.10 13.44 16.26; O114 3.26 10.03 15.79; H115 3.82 9.39 15.32; H116 2.40 9.55 16.18; Ti117 0.01 10.10 17.65; C118 0.68 8.11 15.65; O119 1.18 9.01 16.64; H120 0.21 8.66 14.83; H121 1.51 7.52 15.25; H122 -0.04 7.42 16.10; C123 -1.28 12.09 15.59; O124 -0.83 11.14 16.52; H125 -0.51 12.26 14.84; H126 -1.52 13.03 16.10; H127 -2.19 11.72 15.10; C128 -2.55 8.69 18.38; O129 -1.19 9.04 18.47; H130 -2.64 7.60 18.29; H131 -3.02 9.15 17.51; H132 -3.07 9.01 19.29; C133 1.62 12.25 19.10; O134 1.04 11.01 18.79; H135 1.37 13.00 18.34; H136 2.71 12.14 19.14; H137 1.26 12.59 20.08", "the saddle": "Al110 3.07 11.22 14.89; O111 2.45 12.00 16.30; H113 3.03 12.22 17.02; O114 3.40 9.51 15.39; H115 3.96 8.88 14.88; H116 2.61 9.10 15.94; Ti117 0.36 10.14 17.57; C118 0.77 7.67 16.09; O119 1.39 8.84 16.63; H120 -0.09 7.95 15.46; H121 1.49 7.13 15.47; H122 0.43 7.02 16.89; C123 -1.06 12.13 15.60; O124 -0.57 11.17 16.48; H125 -0.36 12.27 14.77; H126 -1.20 13.08 16.12; H127 -2.03 11.81 15.19; C128 -2.18 8.68 17.89; O129 -0.89 9.08 18.31; H130 -2.17 7.63 17.60; H131 -2.52 9.28 17.04; H132 -2.88 8.81 18.72; C133 1.72 12.14 19.43; O134 1.25 10.93 18.91; H135 1.55 12.97 18.73; H136 2.80 12.06 19.62; H137 1.22 12.36 20.38", "the path's end": "Al110 3.08 11.03 14.80; O111 2.61 11.71 16.38; H113 3.31 12.13 16.88; O114 3.22 9.33 15.18; H115 3.96 8.78 14.86; H116 2.64 9.19 16.39; Ti117 1.07 10.95 17.74; C118 1.50 7.91 17.50; O119 2.05 9.22 17.29; H120 0.60 7.76 16.91; H121 2.25 7.17 17.20; H122 1.27 7.79 18.56; C123 -0.99 12.03 15.64; O124 -0.17 11.34 16.55; H125 -0.41 12.27 14.74; H126 -1.37 12.95 16.09; H127 -1.84 11.40 15.35; C128 -1.22 9.43 18.88; O129 0.04 10.02 18.92; H130 -1.14 8.34 18.94; H131 -1.75 9.69 17.96; H132 -1.82 9.77 19.74; C133 2.23 13.53 18.82; O134 1.66 12.25 18.83; H135 2.26 13.96 17.81; H136 3.26 13.50 19.22; H137 1.65 14.21 19.46"}, "notes_on_the_results": {"doubts": ["The search met a form of the surface 0.39 eV below the one that it began from, and energies count from the lower. A state that doesn't share that form may be too high by about as much.", "The path's start lies 0.55 eV above the adsorbed complex. No path up to it was converged, so a higher saddle may lie there. Or a much easier way may start from that complex.", "By the adsorbed complex, O97–H112 and O114–H115 parted too. The equation doesn't show that, and the energies include it.", "This path's product lies 0.5 eV above the lowest that was found in r²SCAN+rVV10, so the rise to it is this path's alone, and the step's may be far lower."]}, "run_times": ["search for the lowest product with the learned potential PET-MAD and D3(BJ), 4 runs (121 to 137 atoms): 518 to 1,187 s each on 16 vCPUs (AMD EPYC).", "first guesses at the step's saddles with the learned potential PET-MAD and D3(BJ), 4 runs (121 to 137 atoms): 434 to 588 s each on 16 vCPUs (AMD EPYC).", "relaxations with a learned potential, and not DFT, 5 runs (116 to 137 atoms): 41 to 80 s each on one shared H100.", "checks of the proposed structures with the learned potential PET-MAD and D3(BJ), 5 runs (121 to 137 atoms): 47 to 666 s each on 8 vCPUs (AMD EPYC, Intel Xeon).", "search for the step's paths with the learned potential PET-MAD and D3(BJ) (137 atoms): 9,544 s on 16 vCPUs (AMD EPYC).", "searches for saddles and their ends with a learned potential, and not DFT, 3 runs (137 atoms): 25 to 402 s each on one shared H100.", "relaxations with the learned potential PET-MAD and D3(BJ), 2 runs (131 atoms): 111 to 310 s each on 16 vCPUs (AMD EPYC, Intel Xeon).", "single points of a molecule or a capped cluster in HSE06-D3(BJ), ωB97M-V, r²SCAN+rVV10, in a triple-zeta basis, in PySCF, 3 runs (6 to 25 atoms): 24 to 229 s each on 8 vCPUs (AMD EPYC).", "single points of a molecule or a capped cluster in HSE06-D3(BJ), ωB97M-V, r²SCAN+rVV10, in a triple-zeta basis, in PySCF, 3 runs (46 atoms): 568 to 620 s each on 32 vCPUs (AMD EPYC).", "single points of a molecule or a capped cluster in HSE06-D3(BJ), ωB97M-V, r²SCAN+rVV10, in a triple-zeta basis, in PySCF (40 atoms): 757 s on 16 vCPUs (Intel Xeon)."]}